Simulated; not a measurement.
{"formula": "C12H36Cl2MoP4", "space_group": "I-42m", "property": "refractive index and optical absorption", "method": {"name": "r²SCAN+rVV10 by independent particles, moved to HSE06's gap, without excitons, local fields, phonons or spin–orbit coupling", "program": "dft", "known_error": "We have no test on magnets, and in our tests on 54 other crystals with direct gaps over 1.2 eV, it missed the refractive index measured below the gap by 3% on average."}, "notes": ["In a magnet one shift for all transitions is crude, and those within an ion's own shell, which colour many such crystals, are missing.", "The onsets share the error of HSE06's gap. In our one test on a magnet of a 4d or 5d metal HSE06's gap was about 2 eV wider than the measured one, and in 44 magnetic insulators of 3d metals it missed by 0.7 eV on average.", "Coordinates of k are in the reciprocal axes of the conventional cell.", "The remaining notes are on the crystal's structure and ground state.", "Without a U, the gap in r²SCAN+rVV10 of a compound with moments on an open d shell can be several times too narrow.", "r²SCAN+rVV10 can choose the wrong magnetic order, or give one to a crystal that really has none."], "caution": "Some of these results are doubtful; see the notes after them.", "structure": {"cell": {"a": 9.385, "c": 11.92}, "sites": [["Mo", "2a", 0, 0, 0], ["C", "8i", 0.2283, 0.2283, 0.4163], ["C", "16j", 0.1293, 0.3378, 0.1197], ["P", "8i", 0.1846, 0.1846, 0.0348], ["H", "8i", 0.1496, 0.1496, 0.4437], ["H", "16j", 0.056, 0.4047, 0.0725], ["H", "16j", 0.0738, 0.2981, 0.1938], ["H", "16j", 0.0988, 0.2786, 0.6454], ["H", "16j", 0.1758, 0.3083, 0.3646], ["Cl", "4e", 0, 0, 0.2081]], "relaxed_in": "r²SCAN+rVV10", "starting_structure": "a calculated one from the Materials Project"}, "values": {"refractive_index_at_long_wavelengths": 1.75, "electronic_permittivity": 3.06, "refractive_index_at_589_nm": 1.79, "refractive_index_at_589_nm_by_polarisation": {"across c": 1.8, "along c": 1.77}, "birefringence_at_long_wavelengths": 0.024, "birefringence_at_589_nm": 0.032, "abbe_number": null, "onset_of_direct_absorption_at_1_per_μm_eV": 2.57, "onset_above_band_gap_eV": 0.06, "onset_of_direct_absorption_at_10_per_μm_eV": 4.54, "direct_absorption_at_589_nm_per_μm": 0, "efficiency_of_an_ideal_solar_cell_0.5_μm_thick_by_direct_absorption_percent": 2.6}, "ground_state": {"method": "r²SCAN+rVV10", "program": "dft", "energy_above_hull_meV_per_atom": 42, "magnetic_order": "ferromagnetic", "kind_of_order_is_decided_in_this_method": false}, "notes_on_the_results": {"notes": ["Every transition is moved up by 0.86 eV, which makes the least direct gap 2.53 eV, as in HSE06. The band gap in HSE06 is 2.50 eV, and without phonons nothing is absorbed between the two.", "The transition across r²SCAN+rVV10's least direct gap, at the zone-boundary point k = (0.5, 0.5, 0), is weak: its Kane energy 2|p|²/m is 0.03 eV, as a mean over polarisations (0.05 across c and 0.00 along c). The first transition at that point whose mean Kane energy is 1 eV or more lies 2.41 eV higher.", "Some polarisation reaches 1 per μm at 2.55 eV, but from 2.69 to 4.11 eV none does, and only at 4.47 eV do they all. By axis, it is first reached at 2.55 eV across c and 4.43 eV along c. In between, the strongest absorption falls back to 0.00 per μm, at 2.84 eV.", "Up to 10 eV, the mean ε₂, smoothed by 0.1 eV, has 5 peaks, of which the lowest in energy and the most prominent are 1.4 at 4.7 eV, 1.6 at 5.7 eV, 2.6 at 7.8 eV and 2.9 at 9.5 eV.", "The mean index rises by 0.0706 from 656 to 486 nm, for an Abbe number of 11.2, which doesn't count, since the crystal absorbs at or near those wavelengths.", "Sunlight (AM1.5G) offers 6.1 mA/cm² above the band gap of 2.50 eV, of which a film 500 nm thick on a mirror, with no reflection at its front, absorbs 1.3. With only the radiative loss of a perfect absorber with that gap, a film's efficiency would be 2.6%.", "A weaker band lies below the main absorption, and the onset at 1 per μm may be either's.", "The remaining notes are on the crystal's structure and ground state.", "The magnetic order is undecided, since the lowest states are too close to rank with confidence. The spins lie 8.9 Å or more apart and hardly couple, so they would be paramagnetic at all but the lowest temperatures.", "The gap depends on the order: in r²SCAN+rVV10 and on the same k-points, another state, with opposed spins and no net moment, has a gap that is 0.08 eV wider."]}, "run_times": {"this_property": ["HSE06 single point with band energies (55 atoms, 16 k-points, bands at 2 k-points, spin-polarised): 65 s on 16 vCPUs (AMD EPYC).", "r²SCAN+rVV10 single point with independent-particle optics (55 atoms, 72 k-points, 36-point k-mesh for the optics, 202 bands, k·p interpolation between the k-points, spin-polarised): 66 s on 16 vCPUs (AMD EPYC).", "r²SCAN+rVV10 single point with independent-particle optics (55 atoms, 72 k-points, 1 k-point for the optics, 76 empty bands, spin-polarised): 62 s on 16 vCPUs (AMD EPYC).", "Together these used 51 vCPU-minutes."]}}